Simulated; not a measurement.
{"step": "cyclo[CH(SiH2)CHCHCHCH]* → cyclo[CH(SiH)CHCHCHCH]* + H*", "face": "TiSi(210)", "about": "Part of a network of reactions for the thermal atomic layer deposition of TiSi on itself. The slab was cut from the crystal at rev-vdW-DF2's lattice (a = 6.520, b = 3.632, c = 4.994 Å), and is 8.2 Å thick, with its lowest 56% of atoms held and Si outermost. In rev-vdW-DF2 it had the lowest surface energy of 38 endings of 9 low-index faces that aren't polar, each in its smallest cell, at chemical potentials midway between those of the film's equilibria with its two neighbouring solids. In rev-vdW-DF2's tests of this slab with Cl, CO and an adatom, a finer k-mesh than the energies' moved an energy of adsorption by up to 0.005 eV (0.3%), a wider cell (where the site was the same) by 0.006 eV (0.4%), and more held layers by 0.03 eV (1.6%), where the percentages are of those energies' mean size.", "method": "Plane-wave PAW DFT in our DFT code. rev-vdW-DF2 made the structures and vibrations, from starts that learned potentials proposed, and r²SCAN+rVV10, optB88-vdW and RPBE are single points on those structures. optB88-vdW is close kin to rev-vdW-DF2, so their agreement shows little, and RPBE has no dispersion, so it binds large fragments too weakly. A star marks what is adsorbed. Each fragment is alone in its cell on a clean face, where a film that grows is crowded and rough. Energies are electronic, with no zero-point energy unless they say so. The slab is Ti32Si32, with its lowest 36 atoms held, in a cell of 0.97 nm² by 25 Å, with a dipole correction. Its k-mesh is 2×2 shifted for structures and 3×3 shifted for energies, which are extrapolated from a Gaussian smearing of 0.2 eV. Each energy had a search for lower electronic states. rev-vdW-DF2's also tested for a magnet, and the other methods have spin only where it found one. Wavenumbers are with the slab held still, so by the reduced mass the stretch of a bond to one of its atoms is too low, by up to about half where that atom is much the lighter. Reactants and products are each at their lowest found, and apart, from runs that aren't among those timed here. Atoms count as bonded within 1.22 times the sum of their covalent radii plus 0.1 Å, and hollows of different stacking aren't told apart.", "search": "The learned potential PET-MAD began 18 scans and 40 guesses with the bonds half made, and refined the lowest, which it also tried at 24 other places. Another learned potential climbed from 32 copies of the lowest tops. DFT tried 4 of the lowest paths, and a lower one may exist. Moves between sites and conformers are taken to be faster than the step. One calculator jumped between all these structures, which is the likely cause of any warning on its trajectory's energy.", "known_errors": ["Against 15 barriers of small molecules on Ru, Rh, Ir and NiAl, derived from measurements (three are those of functionals that match molecular beams, one of them RPBE), the mean absolute error was 0.41 eV (46% of the mean size) in rev-vdW-DF2, 0.50 (55%) in r²SCAN+rVV10, 0.35 (39%) in optB88-vdW and 0.16 (18%) in RPBE. On average rev-vdW-DF2 put the 7 from the gas 0.56 eV (77%) too low, the 5 splittings on the surface 0.29 eV (31%) too low and the 3 recombinations 0.28 eV (22%) too high. In rev-vdW-DF2, 29 differences between them of over 0.2 eV (0.87 on average) were 58% off, and 86% had the right sign. So rev-vdW-DF2 missed our pass mark (0.2 eV and 25%, with differences under 50% off and 85% right in sign). RPBE met it. Trends between faces are barely tested. No measured case had a halogen, a precursor or a large ligand, or was on Mo or a silicide.", "A random 162 steps were searched again on PET-MAD alone, about three times as hard and from another seed. In rev-vdW-DF2 its top was over 0.1 eV lower (about 14% of a typical barrier) in 24, and that much higher in 11. Only 10 of the lower ones were converged saddles that lead to the products, and those were at most 0.5 eV lower.", "As a test of the program alone, VASP made r²SCAN+rVV10 single points on the same structures for 1099 steps of smaller fragments without spin. Its barriers differed from our DFT code's by a mean 0.004 eV (0.6% of their mean size), and by at most 0.03."], "outcome": "The top is a saddle that was converged on DFT's forces, with a negative curvature along its mode. DFT relaxations from its two sides gave the structures before and after it. Those could stop at 0.05 eV/Å, so either may be a shelf and no true minimum.", "top_above_the_reactants_eV": {"rev-vdW-DF2": 0.32, "r²SCAN+rVV10": 0.37, "optB88-vdW": 0.37, "RPBE": 0.32, "range": "0.05 eV, 14% of their mean size (0.05 eV without RPBE)"}, "reaction_energy_eV": {"rev-vdW-DF2": 0.05, "r²SCAN+rVV10": 0.12, "optB88-vdW": 0.07, "RPBE": 0.11, "range": "0.07 eV, of values near zero (0.07 eV without RPBE)", "signs": "agree"}, "rates": {"about": "By transition-state theory, at kT/h over the highest in free energy of the top and the two sides, with no tunnelling, diffusion or count of equivalent paths. Where two fragments meet, a constant is per site, and is to be multiplied by both coverages. The adsorbate's atoms vibrate harmonically on a rigid slab, with imaginary modes and those under 50 cm⁻¹ raised to that, which understates the entropy of what is loosely bound.", "°C": [200, 300, 400], "forward": {"rev-vdW-DF2_zero_point_change_to_the_top_eV": -0.11, "rev-vdW-DF2_prefactor_over_the_top_at_300_°C_per_s": "1.7e+13", "log10_rate_constant_per_s": {"rev-vdW-DF2": [10.9, 11.3, 11.7], "r²SCAN+rVV10": [10.4, 10.9, 11.4], "optB88-vdW": [10.4, 11.0, 11.4], "RPBE": [10.9, 11.3, 11.7], "range": [0.5, 0.4, 0.3], "range_without_RPBE": [0.5, 0.4, 0.3]}}, "backward": {"rev-vdW-DF2_zero_point_change_to_the_top_eV": -0.07, "rev-vdW-DF2_prefactor_over_the_top_at_300_°C_per_s": "1.6e+13", "log10_rate_constant_per_s": {"rev-vdW-DF2": [11.0, 11.4, 11.8], "r²SCAN+rVV10": [11.2, 11.6, 11.9], "optB88-vdW": [10.7, 11.2, 11.5], "RPBE": [11.6, 12.0, 12.2], "range": [0.9, 0.8, 0.7], "range_without_RPBE": [0.5, 0.4, 0.4]}}}, "in_rev-vdW-DF2": {"apart": {"cyclo[CH(SiH2)CHCHCHCH]*": "Si to 1 Si and 2 Ti; H to 1 Ti", "H*": "H to 1 Si and 2 Ti", "cyclo[CH(SiH)CHCHCHCH]*": "Si to 1 Si and 2 Ti; H to 1 Ti"}, "along_the_path": {"before": {"eV_against_the_top_on_the_structures_mesh": -0.32, "parting_Si1–H2_Å": 1.57, "bonded": "Si to 1 Si and 2 Ti; H to 1 Ti"}, "top": {"eV_against_the_top_on_the_structures_mesh": 0.0, "parting_Si1–H2_Å": 2.12, "bonded": "Si to 1 Si and 2 Ti; H to 1 Ti (×2)"}, "after": {"eV_against_the_top_on_the_structures_mesh": -0.23, "parting_Si1–H2_Å": 2.81, "bonded": "Si to 1 Si and 2 Ti; H to 1 Si and 2 Ti; H to 1 Ti"}}, "at_the_top": {"bonds_to_the_slab_Å": {"Si1–Si(s)": [2.3], "Si1–Ti(s)": [2.47, 2.69], "H2–Ti(s)": [1.88], "H3–Ti(s)": [2.09]}, "own_bonds_Å": {"Si1–H3": 1.59, "Si1–C4": 1.95, "C4–C6": 1.49, "C6–C8": 1.38, "C8–C10": 1.45, "C4–C12": 1.49, "C10–C12": 1.36}, "bader_charge_e": -0.68, "bader_charges_e": {"Si1": 1.0, "C4": -0.58, "C6": -0.11, "C8": -0.12, "C10": -0.03, "C12": -0.05}, "work_function_eV": {"clean": 4.59, "with_it": 3.99}, "d_band_centre_of_the_bonded_atoms_when_clean_eV": 1.05, "largest_move_of_a_slab_atom_Å": 0.23, "wavenumbers_cm-1": "791i 57 71 97 121 172 205 279 284 305 427 533 554 671 710 739 800 806 866 874 896 939 945 978 1014 1066 1091 1193 1263 1305 1360 1430 1519 1607 2971 3072 3113 3126 3133", "structure_Å": "Si1 0.00 0.00 1.35; H2 -1.75 1.07 0.80; H3 1.40 0.67 1.69; C4 -0.56 -0.97 2.93; H5 -0.81 -0.23 3.71; C6 -1.71 -1.82 2.48; H7 -2.71 -1.44 2.29; C8 -1.30 -3.13 2.47; H9 -1.94 -3.99 2.24; C10 0.07 -3.21 2.94; H11 0.66 -4.13 2.99; C12 0.51 -1.96 3.25; H13 1.50 -1.68 3.60; Ti(s) -1.09 0.42 -0.83; Ti(s) 2.07 0.57 -0.28; Si(s) 0.54 -1.65 -0.17"}}, "run_times": ["a search for a fragment's poses with the learned potential PET-MAD (77 atoms): 665 s on 16 vCPUs (Intel Xeon).", "a search for a step's saddles with the learned potential PET-MAD (77 atoms): 395 s on 16 vCPUs (AMD EPYC).", "rev-vdW-DF2 search for a saddle and its ends in our DFT code, with the learned potential PET-MAD choosing the steps, 2 runs (77 atoms): 337 to 517 s each on 16 vCPUs (AMD EPYC, Intel Xeon).", "rev-vdW-DF2 relaxation of a slab in our DFT code (64 atoms): 52 s on 16 vCPUs (Intel Xeon).", "rev-vdW-DF2 single point on a slab in our DFT code, with a search for lower electronic states, 3 runs (64 to 77 atoms): 60 to 287 s each on 16 vCPUs (AMD EPYC, Intel Xeon).", "r²SCAN+rVV10 single point on a slab in our DFT code, with a search for lower electronic states, 2 runs (64 to 77 atoms): 346 to 371 s each on 16 vCPUs (Intel Xeon).", "optB88-vdW single point on a slab in our DFT code, with a search for lower electronic states, 2 runs (64 to 77 atoms): 45 to 72 s each on 16 vCPUs (AMD EPYC, Intel Xeon).", "RPBE single point on a slab in our DFT code, with a search for lower electronic states, 2 runs (64 to 77 atoms): 32 to 35 s each on 16 vCPUs (AMD EPYC, Intel Xeon).", "searches for saddles and their ends with a learned potential, and not DFT (77 atoms): 29 s on one shared H100.", "rev-vdW-DF2 force constants of an adsorbate by finite differences in our DFT code, 3 runs (77 atoms): 229 to 712 s each on 16 vCPUs (AMD EPYC, Intel Xeon)."]}